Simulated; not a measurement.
{"property": "charge levels of a point defect", "host": "3C-SiC", "formula": "SiC", "space_group": "F-43m", "defect": "C on a site of Si", "symbol": "C_Si", "method": "The defects' values and the gaps are calculated by DFT, and not measured. The main ones are the hybrid HSE06's, with r²SCAN's beside them where those were obtained. The program is the DFT code, a plane-wave PAW code, at 420 eV, with one mean-value k-point in each supercell. In every functional the cell is held at r²SCAN's lattice, and the host's sites and the distances between them are r²SCAN's. At each charge r²SCAN relaxed many starts in the small cell (sites, bonds made or broken, spins and random moves), and the best of those in the main cell. HSE06 then relaxed the best few at the charges that might be stable, with further starts where a carrier might settle on one atom. In the main cell the lowest states' energies add r²SCAN's change from that k-point to a 2×2×2 mesh. Charged cells have Kumagai and Oba's correction (Phys. Rev. B 89, 195205), by our own code, with the static permittivity. Band edges are the perfect crystal's in the same functional, a hybrid's from a coarse mesh plus r²SCAN's change to a fine one, and they aren't shifted to the measured gap. As a check of the size, r²SCAN's lowest structures were relaxed again in the large cell. There is no spin–orbit coupling, dispersion term or vibrational energy. Each run's spin is collinear and fixed. Open shells with no net spin were tried only on dangling bonds in a covalent crystal, or where some moments had turned over by themselves. Holes on separate anions were mostly tried only with parallel spins, so their net spin is undecided.", "known_error": "Against 60 measured levels of pairs, most of them in Si and none a deep one in an oxide, this method's HSE06 missed by 0.09 eV on average and by at most 0.42, so close levels or spins may be in the wrong order, and 14 of the 60 came out metastable or at or beyond a band's edge. Against 18 measured binding energies HSE06 missed by 0.21 eV on average and by at most 0.74, nearly always binding too strongly. Other functionals' values weren't checked against measurements. Levels in wide-gap oxides and nitrides are probably less sure, since they move with the share of exact exchange. The large cell moved about 95% of r²SCAN's levels and bindings by 0.09 eV or less, though it tends to move a layered host's further. Searching 61 defects again, with three times the random moves, found a lower state in HSE06 for 5 of them, by 0.2 to 0.5 eV, and at 7 of 183 stable charges.", "definitions": "Each charge has the lowest sites, shape and spin that were found for it, so a level may join states on unlike sites. Levels are thermodynamic. Stable charges, structures and unlabelled values are HSE06's. A level at or just beyond an edge is of a localised state, and may lie inside the real gap, above all where HSE06's is too narrow. Another functional's values are for the same charges, from its own valence band, and may lie outside its own gap. They're left out where no such state was obtained in it, or its lowest isn't counted. A state isn't counted if a carrier has over 30% of its weight spread on the far half of the atoms, so shallow, hydrogen-like levels are missing, and such a donor or acceptor shows as charged across the gap. Nor is one in which the host breaks down at an extreme charge, by joining its anions with more holes than the parts bring or by further atoms leaving their sites, though most that have a milder charge's shape do count, as do most pairs with v_O at +2. Such states weren't searched in full. A state's energy is its cell's less the perfect cell's, with its electrons exchanged at the valence band's top and no reservoir for its atoms. Its nearest atoms are in Å from its middle. An atom's moment is the spin in its share of the cell, which can be a neighbour's dangling bond's. A small v is a vacancy.", "notes_with_values_in_HSE06_unless_they_name_another_method": [], "band_gap_eV": {"HSE06": 2.23, "r2SCAN": 1.71}, "stable_charges_in_HSE06": [0], "charge_transition_levels": [], "states": [{"method": "HSE06, with r²SCAN's change to the finer mesh in its energy", "charge": 2, "stable_for_fermi_levels_eV": null, "net_spin_μB": 0, "structure": "One C lies 0.45 Å from a 4-fold site of Si, with 3 C at 1.53 Å.", "energy_eV": {"HSE06": 389.873}, "of_which_Kumagai_Oba_correction_eV": 0.451}, {"method": "HSE06, with r²SCAN's change to the finer mesh in its energy", "charge": 1, "stable_for_fermi_levels_eV": null, "net_spin_μB": 1, "structure": "One C lies 0.43 Å from a 4-fold site of Si, with 3 C at 1.53 to 1.54 Å. Its largest moments, in μB, are 0.61 on C.", "energy_eV": {"HSE06": 389.636}, "of_which_Kumagai_Oba_correction_eV": 0.097}, {"method": "HSE06, with r²SCAN's change to the finer mesh in its energy", "charge": 0, "stable_for_fermi_levels_eV": [0.0, 2.23], "net_spin_μB": 0, "structure": "One C lies on a 4-fold site of Si, with 4 C at 1.67 Å.", "energy_eV": {"HSE06": 389.232}, "of_which_Kumagai_Oba_correction_eV": 0, "nearest_atoms": ["C 0.00 0.00 0.00", "C 0.96 0.96 0.96", "C -0.96 0.96 -0.96", "C -0.96 -0.96 0.96", "C 0.96 -0.96 -0.96"]}], "search": {"charges_tried": [-2, -1, 0, 1, 2, 3, 4], "r2SCAN_relaxations_in_the_small_cell": 376, "r2SCAN_relaxations_in_the_main_cell": 20, "HSE06_relaxations": 5}, "host_crystal": {"lattice": "relaxed in r²SCAN", "primitive_cell_Å": ["2.1781 -2.1781 0.0000", "-2.1781 0.0000 -2.1781", "2.1781 2.1781 0.0000"], "atoms_Å": ["Si 0.0000 0.0000 0.0000", "C 1.0891 -1.0891 -1.0891"], "static_permittivity_in_r2SCAN_xx_yy_zz": [9.8, 9.8, 9.8], "supercells": {"small": {"atoms": 90, "nearest_image_Å": 10.2}, "main": {"atoms": 216, "nearest_image_Å": 13.1, "matrix": [[-3, 0, 3], [-3, 0, -3], [-3, -6, -3]], "k_point": [0.23, -0.23, -0.25]}, "large": {"atoms": 512, "nearest_image_Å": 17.4}}}, "run_times": ["search of many r²SCAN relaxations, four at a time, in the small cell, 7 runs (90 atoms): 205 to 895 s each on 16 vCPUs (AMD EPYC).", "r²SCAN relaxation, in the main cell, 21 runs: 46 to 277 s each on 8 vCPUs (AMD EPYC).", "HSE06 band edges, in the primitive cell (2 atoms): 6 s on 32 vCPUs (AMD EPYC).", "r²SCAN band edges, in the primitive cell, 2 runs (2 atoms): 4 to 17 s each on 32 vCPUs (AMD EPYC).", "HSE06 relaxation, in the main cell, 6 runs: 5 to 15 s each on one H100.", "r²SCAN single point, in the main cell on 2×2×2 k-points, 9 runs: 49 to 148 s each on 16 vCPUs (AMD EPYC).", "r²SCAN single point, in the main cell, 3 runs: 39 to 66 s each on 8 vCPUs (AMD EPYC).", "r²SCAN relaxation, in the large cell, 4 runs: 5 to 9 s each on one H100."]}